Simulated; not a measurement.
{"formula": "SrCaNF", "space_group": "R3m", "property": "point defect", "of": {"defect": "F vacancy"}, "method": {"name": "r²SCAN supercell at one k-point, searched from several starting structures in PBEsol, relaxed in VASP, given its energies by single points in our DFT code, corrected for its size, and set against HSE06's band edges", "program": "VASP 6.6.1 for the supercells' structures, with our DFT code for their energies, our DFT code for the band edges and the permittivity, and pydefect 0.10.1 for the correction", "known_error": "Seven anion vacancies' levels were 0.6 eV from measured ones on average; formation energies were 0.5 eV off for Schottky and Frenkel pairs, nearly all in halides, and a like calculation of neutral oxygen vacancies was 0.8 eV off. All those tests but the oxygen vacancies' had VASP's energies for the supercells, and not our DFT code's. The cells weren't relaxed again in our DFT code, which would usually change the energies only slightly. A capture's relaxation and emission peak are more sensitive to that."}, "notes": ["Charges from +1 to −1 were calculated, in a supercell of 48 atoms whose images lie 9.6 Å apart. There, at one mean-value k-point, away from Γ, VASP relaxed five defect structures with PBEsol, and then, with r²SCAN, the best at each charge that the defect held. A relaxation stops, often at its first step in the second functional, once it is predicted to gain under 4 meV more in the first or 8 meV in the second, and that gain is counted. One that runs out of steps may have up to 50 meV left. The size correction (after Kumagai and Oba) uses a static permittivity of 12 to 22 by axis.", "The remaining notes are on the crystal's structure and ground state.", "The gap in r²SCAN is typically 20 to 30% too narrow, by our tests."], "caution": "Some of these results are doubtful; see the notes after them.", "values": {"host_band_gap_eV": 2.85, "stable_charges": null, "transition_levels": [{"charges": "+1/0", "above_valence_band_eV": 1.25, "below_conduction_band_eV": 1.6}, {"charges": "0/-1", "above_valence_band_eV": 2.31, "below_conduction_band_eV": 0.54}], "formation_energy_with_fermi_level_at_valence_band_top_eV": {"+1": -0.95, "0": 0.3, "-1": 2.61}, "formation_energy_with_fermi_level_in_mid_gap_eV": 0.3, "growth_for_these_energies": {"favours_the_defect": "most", "chemical_potentials_from_elements_at_0_K_eV": {"F": -6.24}, "in_equilibrium_with": ["the phases into which the crystal would decompose, in its place", "solid Sr₂NF (structure by analogy)", "solid Sr₂N from the Materials Project"]}, "opposite_growth": {"chemical_potentials_from_elements_at_0_K_eV": {"F": -6.06}, "in_equilibrium_with": ["the phases into which the crystal would decompose, in its place", "N₂ gas at 1000 K and 1 bar", "solid Sr₂NF (structure by analogy)", "solid SrF₂ from the Materials Project"], "adds_to_formation_energy_eV": 0.18}, "unpaired_electrons": {"+1": 0, "0": 1, "-1": 0}, "capture_of_a_carrier": {"charge_before": 1, "captures": "electron", "zero_phonon_line_eV": 1.6, "relaxation_energy_eV": 0.51, "mean_phonon_energy_meV": 43, "huang_rhys_factor": 12.1, "classical_barrier_to_nonradiative_capture_eV": 0.57, "emission_peak_if_radiative_eV": 1.08, "emission_width_at_300_K_eV": 0.42}}, "structure": {"cell": {"a": 3.644, "c": 17.791}, "sites": [["Sr", "3a", 0, 0, 0], ["Ca", "3a", 0, 0, 0.4805], ["N", "3a", 0, 0, 0.7462], ["F", "3a", 0, 0, 0.2378]], "relaxed_in": "r²SCAN", "starting_structure": "a calculated one from the Open Quantum Materials Database"}, "ground_state": {"method": "r²SCAN", "program": "our DFT code", "energy_above_hull_meV_per_atom": 21, "magnetic_order": "none"}, "notes_on_the_results": {"notes": ["Aligned by the mean electrostatic potential, HSE06's valence-band top lies 0.52 eV below r²SCAN's, and its conduction-band bottom 0.12 eV above r²SCAN's, whose gap is 2.21 eV with the supercell's settings. Unless it is said below, a deep level stays put while those edges move, so its depth changes by that edge's shift.", "The formation energies and levels are from single points in our DFT code with r²SCAN, at the same k-point, on the structures that VASP relaxed: the perfect cell's and the defect's at charges of +1, 0 and −1. The elements' energies are our DFT code's too, as the chemical potentials are. The structures, the spins, the orbitals that decide which states count and the relaxation that follows a capture are VASP's. So are r²SCAN's own gap and band edges above.", "At a charge of +1, its 3 nearest Ca (at first 2.65 Å away) move about 0.1 Å outwards, and its 3 nearest Sr (at first 2.70 Å away) move about 0.05 Å outwards. At a charge of 0, with one unpaired electron, its 3 nearest Ca (at first 2.65 Å away) move about 0.05 Å outwards, and its 3 nearest Sr (at first 2.70 Å away) move about 0.05 Å outwards. At a charge of −1, its 3 nearest Ca (at first 2.65 Å away) move by under 0.05 Å on average, and its 3 nearest Sr (at first 2.70 Å away) move by under 0.05 Å on average.", "These energies put the crystal 21 meV per atom above its competing phases of other formulas, which is within the functional's error, so it is taken as level with them, which narrows the chemical potentials' range or fixes them.", "At a charge of +1 the defect can capture an electron from the conduction-band bottom, which frees 1.60 eV. The atoms then move, by 1.7 amu^½ Å in mass-weighted distance, and give 0.51 eV to phonons, so the emission peaks at 1.08 eV. Of that relaxation, 0.34 eV is the correction for the cell's size, mostly for the ions' polarisation beyond it. The motion and its forces are only those within the cell. By the forces that set off that motion, the phonons' mean energy is 43 meV, and so the Huang–Rhys factor is 12. That makes the band 0.35 eV wide at half its height in the cold, and 0.42 eV at 300 K. The two states' parabolas cross 0.57 eV up, which is the classical barrier to capture without light. Any error in HSE06's gap passes into these energies. Stiff modes rule the phonons' mean energy, so the Huang–Rhys factor is a lower bound. In our tests in GaN, this method's emission peaks were 0.15 to 0.9 eV too low.", "A separate search, for the crystal's doping limits, found this defect lower, with a formation energy at the valence-band top of −1.26 eV at a charge of +2 (for a charged state, that is VASP's energy plus the two codes' difference in this study). So which charges are stable isn't settled, nor is any level or energy that this undercuts.", "These numbers aren't settled, and are only for information. The charges that came out stable are +1, 0 and −1.", "F₂ and N₂ are taken as no richer than at 1000 K and 1 bar, and all else is at 0 K. With the Fermi level less than 0.95 eV above the valence-band top, or less than 0.24 eV below the conduction-band bottom, its energy is below zero, so it would form until it had pushed the Fermi level back.", "HSE06 often makes so wide a gap too narrow, by a few tenths of an eV or, in the widest, by over 2 eV, so levels may lie further from one edge or both than is given, and one just inside the true gap may be missed. The edges' error also passes into the formation energies of charged states, and of those with a shallow or localised carrier."]}, "run_times": {"this_property": ["Our DFT code, r²SCAN single point (4 atoms, 196 k-points): 6 s on 4 vCPUs (Intel Xeon).", "Our DFT code, HSE06 single point with band energies (4 atoms, 196 k-points, bands at 2 k-points): 16 s on 16 vCPUs (AMD EPYC).", "Our DFT code, r²SCAN single point with band energies (4 atoms, 256 k-points, bands at 4 k-points): 6 s on 4 vCPUs (Intel Xeon).", "Our DFT code, r²SCAN DFPT Γ-point phonons, permittivity and Born charges with their ground state (4 atoms, 242 k-points, further k-points of its own for the field's response): 27 s on 4 vCPUs (Intel Xeon).", "pydefect, finite-size charge corrections, 6 runs: 1 to 2 s each on 4 vCPUs (AMD EPYC), summing to 7 s.", "Our DFT code, r²SCAN single point, 4 runs (1 k-point): from 27 s (47 atoms, charged cell) to 95 s (48 atoms) on 4 vCPUs (Intel Xeon), summing to 3.4 min.", "Its runs, timed or not, include those on the perfect crystal, and any on an element, but not those behind its hull of competing phases."]}}